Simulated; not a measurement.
{"formula": "Mg2CoNiAs2", "space_group": "Ibam", "property": "relaxed structure and formation energy", "method": {"name": "r²SCAN", "program": "dft", "known_error": "On magnetic metals in our tests, it missed measured formation enthalpies by 0.08 eV per atom and volumes by 2% on average. Its competing phases and elements may have used any of our builds. Put on one zero, their energies agreed within 0.13 meV per atom in nine of ten, but about one magnetic run in fifty ended in another state."}, "notes": ["A learned potential took the relaxation's first steps, and DFT finished it. No distortion of lower symmetry was looked for, except any that an order of spins or orbitals brings, so the crystal may be unstable against one.", "The hull is built from a list of measured and predicted phases of these elements, in the same method. Most of those were relaxed by a learned potential and then loosely by DFT, which in a few left the potential's cell as it was.", "In our tests the cohesive energies of 22 transition metals missed by 0.4 eV per atom on average, and a compound carries its elements' errors in proportion.", "The states at the Fermi level are averaged over about 0.1 eV.", "Our list of phases has no other structure of this formula, so none was compared.", "r²SCAN puts the magnetic metals Cr, Fe and Co too low in energy beside many of their compounds, so one that has been made can seem unstable, most of all where that element is among its competing phases. In our tests, the formation energies of CoSb, Co₂P, Zr₂Co, HfCo₂, FeGe, FeSi and Cr₃Si lay about 0.1 to 0.2 eV per atom above measured ones, but those of Pt's alloys with Cr or Fe (CrPt₃, FePt, FePt₃ and Fe₃Pt) lay about as far below.", "r²SCAN can give a metal moments that are too large, or that the real one lacks, and can choose the wrong order."], "values": {"formation_energy_eV_per_atom": -0.459, "energy_above_hull_meV_per_atom": 65, "cohesive_energy_eV_per_atom": 3.55, "band_gap_eV": 0.0, "states_at_fermi_level_per_eV_per_atom": 0.47, "unenhanced_sommerfeld_coefficient_mJ_per_K2_per_mol_of_atoms": 1.11, "density_g_per_cm3": 5.67, "volume_Å3_per_atom": 15.42, "magnetic_order": "antiferromagnetic", "kind_of_order_is_decided_in_this_method": true, "net_moment_μB_per_formula_unit": 0.0, "dimensions_of_bonding": 3, "is_polar": false, "nearest_neighbours_Å": {"Co–As": 2.4, "Ni–As": 2.45, "Mg–As": 2.7}, "neighbours": {"Mg": "5 As at 2.70 to 2.83 Å, 2 Ni at 2.70 Å and 2 Co at 2.73 Å [1 more As at 3.30 Å]", "Co": "4 As at 2.40 Å, 4 Mg at 2.73 Å, 2 Ni at 2.77 Å and 2 Co at 2.78 Å [CoAs₄ tetrahedron]", "Ni": "4 As at 2.45 Å, 4 Mg at 2.70 Å, 2 Co at 2.77 Å and 2 Ni at 2.78 Å [NiAs₄ tetrahedron]", "As": "2 Co at 2.40 Å, 2 Ni at 2.45 Å and 5 Mg at 2.70 to 2.83 Å"}, "shortest_distances_of_other_pairs_Å": {"Mg–Mg": 3.57}, "lowest_mixture_of_other_formulas": [{"formula": "Mg3As2", "space_group": "Ia-3", "share_of_atoms": 0.556, "formation_energy_eV_per_atom": -0.794, "structure_is_from": "the Materials Project"}, {"formula": "Ni11As8", "space_group": "P4_12_12", "share_of_atoms": 0.264, "formation_energy_eV_per_atom": -0.309, "structure_is_from": "the Materials Project"}, {"formula": "Co", "share_of_atoms": 0.125}, {"formula": "Co3Ni", "space_group": "P6_3/mmc", "share_of_atoms": 0.056, "formation_energy_eV_per_atom": -0.021, "structure_is_from": "the Materials Project"}], "energy_above_that_mixture_meV_per_atom": 65}, "structure": {"cell": {"a": 5.545, "b": 11.993, "c": 5.566}, "sites": [["Mg", "8j", 0.2458, 0.3435, 0], ["Co", "4a", 0, 0, 0.25], ["Ni", "4b", 0.5, 0, 0.25], ["As", "8j", 0.2428, 0.1188, 0]], "relaxed_in": "r²SCAN", "before_relaxation": {"source": "a calculated one from the Alexandria database", "space_group": "Ibam", "cell": {"a": 5.567, "b": 12.069, "c": 5.635}, "sites": [["Mg", "8j", 0.2463, 0.3426, 0], ["Co", "4a", 0, 0, 0.25], ["Ni", "4b", 0.5, 0, 0.25], ["As", "8j", 0.244, 0.1176, 0]]}}, "notes_on_the_results": {"notes": ["Through its 5 As, Mg shares edges with 8 Mg, 2 Co and 2 Ni, and corners with 4 Mg (Mg–As–Mg 161°), 6 Co and 6 Ni. Through its 4 As, Co shares edges with 4 Mg, 2 Co and 2 Ni, and corners with 12 Mg and 4 Ni. Through its 4 As, Ni shares edges with 4 Mg, 2 Co and 2 Ni, and corners with 12 Mg and 4 Co.", "The formation energy is relative to hcp Mg, ferromagnetic fcc Co (lower in r²SCAN than its usual form), ferromagnetic fcc Ni and black As (not its usual form)."]}, "run_times": {"relaxation_and_ground_state": ["The learned potential PET-OMat, first guess at the structure, which DFT may not use (12 atoms): 7 s on 4 vCPUs (Intel Xeon).", "r²SCAN single point, 2 runs (12 atoms): 13 s (245 k-points, light settings) and 18 s (48 k-points, spin-polarised) on 4 vCPUs (AMD EPYC).", "r²SCAN single point, 12 runs (spin-polarised): from 10 s (12 atoms, 245 k-points, light settings) to 61 s (24 atoms, 128 k-points, light settings) on 16 vCPUs (AMD EPYC), summing to 5.1 min.", "r²SCAN relaxation, 2 runs (spin-polarised): 20 s (12 atoms, 200 k-points, 5 steps) and 85 s (24 atoms, 294 k-points, 6 steps) on 16 vCPUs (AMD EPYC).", "r²SCAN single point with band energies (24 atoms, 294 k-points, bands at 133 k-points, spin-polarised): 96 s on 16 vCPUs (AMD EPYC).", "Together these used 2.3 vCPU-hours."]}}